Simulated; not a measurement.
{"formula": "Ni2TaAl", "space_group": "Fm-3m", "property": "relaxed structure and ground state", "method": {"name": "PBE+D3", "program": "dft", "in_general": "The crystal is relaxed with density functional theory in a plane-wave PAW code, using PBE+D3, with spin. That is PBE, a GGA functional, with the D3(BJ) correction for dispersion forces. DFT starts from a learned potential's guess (PET-MAD or PET-OMat) where that lies near the starting structure, and from the starting structure too where the guess goes far. A few collinear magnetic orders are tried wherever a moment survives, and the relaxation keeps the starting symmetry unless such an order lowers it. All this is at 0 K, for perfectly ordered crystals, without zero-point energy, spin–orbit coupling or a Hubbard U."}, "values": {"volume_Å3_per_atom": 12.99, "density_g_per_cm3": 10.39, "formation_energy_eV_per_atom": -0.481, "band_gap_eV": 0.0, "magnetic_order": "none"}, "structure": {"cell": {"a": 5.924}, "sites": [["Ni", "8c", 0.25, 0.25, 0.25], ["Ta", "4a", 0, 0, 0], ["Al", "4b", 0.5, 0.5, 0.5]], "relaxed_in": "PBE+D3", "starting_structure": "a calculated one from the Materials Project", "before_relaxation": {"space_group": "Fm-3m", "cell": {"a": 5.935}, "sites": [["Ni", "8c", 0.25, 0.25, 0.25], ["Ta", "4a", 0, 0, 0], ["Al", "4b", 0.5, 0.5, 0.5]]}}, "notes_on_the_results": {"notes": ["Relaxed Ni₂TaAl: space group Fm-3m, 4 atoms in the primitive cell, 12.99 Å³ per atom, 10.39 g/cm³", "Neighbours: Ni has 4 Ta at 2.57 Å, 4 Al at 2.57 Å and 6 Ni at 2.96 Å. Ta has 8 Ni at 2.57 Å and 6 Al at 2.96 Å. Al has 8 Ni at 2.57 Å and 6 Ta at 2.96 Å.", "Formation energy: −0.481 eV per atom, from ferromagnetic fcc Ni (space group Fm-3m), bcc Ta (space group Im-3m) and fcc Al (space group Fm-3m).", "Magnetism: no moments. No lower state came from starting with parallel spins.", "Band gap (PBE+D3): none, so it is a metal. The density of states at the Fermi level, averaged over about 0.1 eV, is 0.54 per eV per atom."]}, "run_times": {"this_calculation": ["PBE+D3 single point, 4 runs (4 atoms): from 3 s (6×6×6 k-mesh, spin-polarised) to 10 s (9×9×9 k-mesh, spin-polarised, light settings) on 4 vCPUs, summing to 19 s.", "PBE+D3 relaxation, 2 runs (4 atoms): 4 s (9×9×9 k-mesh, 5 steps) and 5 s (16×16×16 k-mesh, 4 steps) on 4 vCPUs (AMD EPYC).", "PBE+D3 single point with band energies (4 atoms, 1,024 k-points, bands at 145 k-points): 18 s on 4 vCPUs (Intel Xeon).", "s-dftd3, D3 dispersion energies at several volumes (4 atoms): 2 s on 4 vCPUs (AMD EPYC).", "Together these used 3.2 vCPU-minutes."]}}